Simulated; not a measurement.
{"series": "F on N in GaN", "what_changes": "the dopant's concentration, and with it the shape of its ordered array", "about": "These values are gathered from the members' own records, and the series may have further members that aren't given here. A pair of members is compared in the methods that have both. The methods disagree on it if two put it in opposite orders, each by more than any stated margin, and it's otherwise too close to tell if one is within that margin. Signs are counted likewise. A percentage is null where the mean size is within the margin. Agreement between methods doesn't show that they're right.", "quantities": [{"quantity": "free electrons for each dopant, with holes negative", "methods_and_checks": ["Plane-wave PAW calculations in VASP 6.6.1 (our patched build) of ordered supercells with the undoped lattice, on r²SCAN's structures (with rVV10 in a layered host), with no spin–orbit coupling. Our own script unfolds their bands onto the host's."], "members": [{"member": "1.39% of the N sites (6.1×10²⁰ cm⁻³)", "note": "It lowers its site's symmetry to the point group m. Another site or form lies close, and the other methods might prefer it. In r²SCAN a band edge isn't well defined. In TASK and LAK other states lie between the host's edges, so the cell's own gap is narrower.", "r²SCAN": 0.0, "TASK": 0.0, "LAK": 0.0}, {"member": "2.78% of the N sites (1.2×10²¹ cm⁻³)", "note": "It lowers its site's symmetry to the point group m. Another site or form lies close, and the other methods might prefer it. In HSE06, r²SCAN, TASK and LAK a band edge isn't well defined.", "HSE06": 0.0, "r²SCAN": 0.0, "TASK": 0.0, "LAK": 0.0}, {"member": "6.25% of the N sites (2.7×10²¹ cm⁻³)", "note": "It lowers its site's symmetry to the point group m. Another site or form lies close, and the other methods might prefer it. In HSE06, r²SCAN, TASK and LAK a band edge isn't well defined.", "HSE06": 0.0, "r²SCAN": 0.0, "TASK": 0.0, "LAK": 0.0}], "agreement": {"margin": 0.15, "all methods": {"on_each_member's_sign": {"agree": 0, "disagree": 0, "too_close_to_tell": 3}, "on_each_pair's_order": {"agree": 0, "disagree": 0, "too_close_to_tell": 3}}, "TASK against r²SCAN": {"on_each_member's_sign": {"agree": 0, "disagree": 0, "too_close_to_tell": 3}, "on_each_pair's_order": {"agree": 0, "disagree": 0, "too_close_to_tell": 3}, "mean_difference": 0.0, "mean_absolute_difference_as_percent_of_the_mean_size": null, "mean_absolute_difference_in_changes_between_members_as_percent_of_their_mean_size": null}, "LAK against r²SCAN": {"on_each_member's_sign": {"agree": 0, "disagree": 0, "too_close_to_tell": 3}, "on_each_pair's_order": {"agree": 0, "disagree": 0, "too_close_to_tell": 3}, "mean_difference": 0.0, "mean_absolute_difference_as_percent_of_the_mean_size": null, "mean_absolute_difference_in_changes_between_members_as_percent_of_their_mean_size": null}, "HSE06 against r²SCAN": {"on_each_member's_sign": {"agree": 0, "disagree": 0, "too_close_to_tell": 2}, "on_each_pair's_order": {"agree": 0, "disagree": 0, "too_close_to_tell": 1}, "mean_difference": 0.0, "mean_absolute_difference_as_percent_of_the_mean_size": null, "mean_absolute_difference_in_changes_between_members_as_percent_of_their_mean_size": null}}}, {"quantity": "the gap between the cell's own filled and empty bands, at the undoped lattice, in eV", "methods_and_checks": ["Plane-wave PAW calculations in VASP 6.6.1 (our patched build) of ordered supercells with the undoped lattice, on r²SCAN's structures (with rVV10 in a layered host), with no spin–orbit coupling. Our own script unfolds their bands onto the host's. It's over the k-points that were run, and counts the dopant's own bands. It's negative where they overlap, and isn't given where the carriers are clearly free or a band is partly filled. "], "members": [{"member": "1.39% of the N sites (6.1×10²⁰ cm⁻³)", "note": "It lowers its site's symmetry to the point group m. Another site or form lies close, and the other methods might prefer it. In r²SCAN a band edge isn't well defined. In TASK and LAK other states lie between the host's edges, so the cell's own gap is narrower.", "r²SCAN": 1.209, "TASK": 1.688, "LAK": 1.483}, {"member": "2.78% of the N sites (1.2×10²¹ cm⁻³)", "note": "It lowers its site's symmetry to the point group m. Another site or form lies close, and the other methods might prefer it. In HSE06, r²SCAN, TASK and LAK a band edge isn't well defined.", "HSE06": 1.994, "r²SCAN": 1.419, "TASK": 1.91, "LAK": 1.701}, {"member": "6.25% of the N sites (2.7×10²¹ cm⁻³)", "note": "It lowers its site's symmetry to the point group m. Another site or form lies close, and the other methods might prefer it. In HSE06, r²SCAN, TASK and LAK a band edge isn't well defined.", "HSE06": 1.775, "r²SCAN": 1.223, "TASK": 1.738, "LAK": 1.52}], "agreement": {"margin": 0.01, "all methods": {"on_each_member's_sign": {"agree": 3, "disagree": 0}, "on_each_pair's_order": {"agree": 3, "disagree": 0}}, "TASK against r²SCAN": {"on_each_member's_sign": {"agree": 3, "disagree": 0}, "on_each_pair's_order": {"agree": 3, "disagree": 0}, "mean_difference": 0.495, "mean_absolute_difference_as_percent_of_the_mean_size": 38.6, "mean_absolute_difference_in_changes_between_members_as_percent_of_their_mean_size": 17.1}, "LAK against r²SCAN": {"on_each_member's_sign": {"agree": 3, "disagree": 0}, "on_each_pair's_order": {"agree": 3, "disagree": 0}, "mean_difference": 0.284, "mean_absolute_difference_as_percent_of_the_mean_size": 22.2, "mean_absolute_difference_in_changes_between_members_as_percent_of_their_mean_size": 11.0}, "HSE06 against r²SCAN": {"on_each_member's_sign": {"agree": 2, "disagree": 0}, "on_each_pair's_order": {"agree": 1, "disagree": 0}, "mean_difference": 0.563, "mean_absolute_difference_as_percent_of_the_mean_size": 42.7, "mean_absolute_difference_in_changes_between_members_as_percent_of_their_mean_size": 11.7}}}, {"quantity": "the lattice's mean linear strain over the dopants' density, in Å³", "methods_and_checks": ["r²SCAN in VASP 6.6.1 (our patched build): the stress of an ordered supercell, relaxed at the undoped lattice, over the host's stiffness. Against measured lattices, for 17 dopants in Si, Ge, diamond, GaAs, GaSb and two oxides, the median error in the strain over the dopants' density was 0.25 Å³, or 9%, with every sign right, which passed our check. In those oxides, Nb's in SrTiO₃ was 1% too large, and Sn's in In₂O₃ 37% too small. It has no layered host."], "members": [{"member": "1.39% of the N sites (6.1×10²⁰ cm⁻³)", "note": "It lowers its site's symmetry to the point group m. Another site or form lies close, and the other methods might prefer it. In r²SCAN a band edge isn't well defined. In TASK and LAK other states lie between the host's edges, so the cell's own gap is narrower.", "r²SCAN": 1.98}, {"member": "2.78% of the N sites (1.2×10²¹ cm⁻³)", "note": "It lowers its site's symmetry to the point group m. Another site or form lies close, and the other methods might prefer it. In HSE06, r²SCAN, TASK and LAK a band edge isn't well defined.", "r²SCAN": 1.59}, {"member": "6.25% of the N sites (2.7×10²¹ cm⁻³)", "note": "It lowers its site's symmetry to the point group m. Another site or form lies close, and the other methods might prefer it. In HSE06, r²SCAN, TASK and LAK a band edge isn't well defined.", "r²SCAN": 1.56}]}]}